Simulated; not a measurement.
{"material": "amorphous SiO₂/largely crystalline HfO₂ with an oxide layer of 50% Pb and 50% Sr", "family": "dipole layers between amorphous silica and largely crystalline hafnia", "design": {"dopant": "Sr", "codopant": "Pb", "share": 50}, "added_cations_1e14_per_cm2": {"Pb": 3.63, "Sr": 3.63}, "method": "Learned potentials made this structure. NEP89 quenched the two films, and PET-MAD relaxed them, and then, with every mass set to 25 u, melted the middle of the stack at 5000 K, held it at 3200 K for 4.5 ps, cooled it to 1400 K in 9 ps and then to 100 K, and relaxed it. r²SCAN at 500 eV (PAW, Γ point, dipole correction) then relaxed it for up to 12 steps, towards 0.12 eV/Å. Atoms tagged 0 stayed where the potentials put them, and those tagged 2 moved as one body. The undoped stacks' and crystalline oxides' values were calculated beforehand in the DFT code, with the same PAW files. A threshold shift is the vacuum step of a blank, which is the same stack with a layer of HfO₂, less this stack's.", "check_against_measurements": "This method missed its check: for six elements, differences between mean shifts were 0.32 V off, where 0.25 was allowed and predicting no change gives 0.44. That supports a large change's direction, and not its size. The other quantities are unchecked. No measured shift was compared for Pb. Measured with Sr alone, in other stacks: the most negative of five caps of unknown dose (Kirsch et al., Applied Physics Letters, 2008), whose shifts were 0.25 to 0.6 V in size (Sivasubramani et al., VLSI Symposium 2007).", "limits": "There is no silicon channel, gate metal or fixed charge, and the layer was put at the interface by hand. The potentials have no explicit long-range electrostatics. PET-MAD's energies favour large dipoles more than r²SCAN's do, so it probably exaggerates differences between layers. The slab's free faces can set its gap. The melt's height is fixed by an assumed volume for each oxide, which the added thickness mostly repeats.", "note": "This is one small glass. Its step scatters from glass to glass by 0.6 to 1.2 V, depending on the layer, so only the mean of many is a prediction. A state's shares are as the DFT code divides it among the atoms, and another division would give other shares.", "zero_of_the_shifts": "The blank only adds HfO₂ to HfO₂, which should shift nothing, yet its vacuum step lies 0.26 ± 0.05 V from that of the stack with no layer, for an unknown cause. So the zero of these shifts is unsure by about that much, and those from the blank were mostly more negative than the measured ones.", "threshold_shift_of_all_cells_V": {"mean": -1.064, "standard_error": 0.081, "cells": 126, "mean_from_the_stack_with_no_layer": -0.791}, "r2SCAN": {"vacuum_step_hafnia_less_silica_eV": -1.068, "slab_gap_eV": 3.497, "highest_filled_state_shares": {"O": 0.95, "Si": 0.04, "Hf": 0.0, "Sr": 0.01, "Pb": 0.0}, "lowest_empty_state_shares": {"O": 0.39, "Si": 0.02, "Hf": 0.05, "Sr": 0.03, "Pb": 0.51}, "threshold_shift_V": -0.314, "largest_force_left_eV_per_angstrom": 0.097, "dopants": {"Pb": {"effective_coordination_number": 3.49, "oxygen_bond_angstrom": 2.321, "share_of_its_oxygens_on_Si": 0.64, "share_of_its_oxygens_on_Hf": 0.43}, "Sr": {"effective_coordination_number": 4.81, "oxygen_bond_angstrom": 2.491, "share_of_its_oxygens_on_Si": 0.5, "share_of_its_oxygens_on_Hf": 0.5}}, "Si_O_Si_bridges": 43, "oxygens_on_one_Si": 10, "O_O_bonds": 0}, "structure_from_the_learned_potentials": {"cell_angstrom": [10.5, 10.5, 29.0], "elements": "O O O O O O O O Si O Si O O O Si O Si O O Si O Si O O Si Si Si O O O Si O O O Si O Si O O O Si O O O O O O O O Si Si Si Si O Si O O O O Si O O Si O Si O Si O O O Si Si Hf O O Hf Hf O O O O Hf O O O O O Hf O Hf O O O O Hf O O Hf O Hf O Hf O O O O O O Hf O O O O Hf Hf Hf O Hf O O Hf O O O Hf O Hf O O O Hf Hf O O Hf O Hf O O O Hf O Hf O Sr Pb O Sr O O Pb O Pb O Sr Sr Pb O O O", "tags": "0010101011011011001010000001111001010101011010001010001011110011101010112121222212122121111211212112121222112222121121221121221221221121111212111111111111111111", "positions_angstrom": [[5.346, 7.885, 5.334], [6.791, 5.822, 5.735], [6.897, 8.201, 9.05], [0.037, 2.566, 6.55], [5.582, 4.936, 12.97], [3.437, 4.273, 7.969], [8.664, 5.214, 12.246], [1.665, 0.792, 5.582], [2.647, 7.307, 13.861], [7.757, 9.347, 11.151], [1.586, 2.216, 6.344], [7.134, 4.718, 9.579], [0.635, 8.912, 11.085], [2.336, 8.826, 7.08], [8.26, 8.809, 9.703], [1.902, 3.593, 9.869], [7.77, 0.373, 6.183], [4.191, 5.452, 5.71], [7.176, 1.489, 11.356], [1.474, 7.513, 7.557], [7.658, 10.459, 13.477], [8.383, 5.905, 6.004], [7.542, 0.557, 7.778], [5.347, 9.317, 7.53], [9.937, 8.491, 5.794], [5.214, 8.133, 8.645], [2.143, 9.734, 5.719], [0.436, 3.838, 12.038], [3.189, 7.867, 12.409], [4.509, 8.245, 10.113], [0.009, 10.322, 10.541], [5.153, 6.782, 7.73], [8.458, 3.424, 7.869], [2.402, 2.079, 11.958], [2.932, 2.97, 8.784], [3.515, 10.284, 11.292], [5.375, 6.476, 6.132], [5.407, 9.213, 12.696], [8.534, 5.994, 7.629], [0.51, 6.284, 11.367], [9.028, 3.075, 6.371], [5.507, 0.523, 14.877], [9.75, 4.717, 9.783], [8.937, 9.77, 5.884], [9.251, 7.495, 9.907], [9.098, 7.178, 5.257], [3.725, 9.862, 5.278], [1.899, 6.135, 6.777], [9.453, 9.943, 9.341], [8.52, 4.809, 8.74], [4.215, 8.881, 11.657], [2.922, 4.879, 6.538], [5.168, 9.394, 5.902], [10.449, 7.977, 7.248], [6.243, 9.795, 14.074], [0.84, 8.941, 5.015], [3.967, 3.297, 14.184], [1.324, 0.671, 10.063], [9.673, 0.528, 11.747], [1.925, 3.572, 11.5], [6.382, 10.398, 5.469], [2.355, 1.893, 7.73], [0.344, 7.498, 10.346], [3.808, 1.915, 9.722], [8.023, 0.285, 11.919], [8.192, 1.866, 5.674], [2.756, 1.057, 10.752], [2.261, 3.598, 5.746], [1.459, 7.301, 9.156], [8.988, 4.465, 5.52], [9.987, 5.01, 11.39], [4.028, 4.641, 13.307], [4.034, 2.385, 23.56], [2.045, 6.458, 18.192], [2.745, 4.138, 23.93], [8.243, 5.826, 19.833], [1.368, 4.137, 22.46], [0.246, 9.388, 22.164], [8.026, 5.881, 21.969], [8.02, 9.382, 21.969], [9.771, 9.631, 18.719], [4.03, 9.385, 23.561], [1.615, 0.509, 20.267], [5.499, 5.886, 22.162], [5.184, 7.636, 23.981], [6.017, 4.165, 16.1], [2.772, 9.386, 21.977], [2.921, 7.958, 17.017], [4.324, 2.586, 17.841], [0.662, 0.586, 18.382], [6.588, 8.574, 15.028], [7.99, 7.634, 23.922], [7.319, 0.623, 20.271], [9.848, 5.864, 18.354], [1.367, 7.638, 22.462], [4.224, 0.74, 19.841], [2.739, 0.636, 23.932], [3.176, 9.565, 19.908], [0.575, 7.871, 16.636], [4.036, 5.885, 23.558], [4.509, 6.708, 17.184], [6.619, 4.137, 22.455], [4.169, 7.632, 19.998], [10.431, 7.638, 23.985], [5.186, 4.136, 23.982], [2.742, 7.638, 23.933], [6.825, 7.61, 20.35], [9.783, 2.077, 18.702], [9.279, 9.385, 23.553], [2.776, 5.889, 21.976], [0.248, 2.388, 22.164], [5.495, 9.388, 22.165], [4.223, 4.441, 19.538], [9.281, 2.387, 23.554], [5.676, 7.646, 18.587], [8.086, 2.492, 19.842], [5.182, 0.637, 23.984], [3.309, 2.531, 19.657], [7.989, 0.638, 23.918], [10.429, 0.637, 23.982], [0.31, 7.688, 18.756], [4.271, 9.167, 17.972], [7.992, 4.139, 23.931], [6.853, 5.931, 18.3], [6.612, 0.638, 22.452], [8.023, 2.395, 21.97], [8.116, 9.269, 19.853], [0.251, 5.889, 22.169], [10.433, 4.135, 23.984], [9.354, 4.128, 20.064], [1.365, 0.637, 22.46], [9.28, 5.885, 23.556], [1.665, 4.262, 20.19], [6.995, 9.086, 18.224], [6.615, 7.637, 22.452], [0.751, 4.213, 16.649], [0.325, 3.945, 18.616], [6.841, 4.12, 20.272], [1.849, 9.238, 18.379], [2.774, 2.384, 21.978], [2.964, 5.975, 19.916], [5.496, 2.388, 22.164], [5.789, 4.044, 18.024], [1.793, 2.387, 18.38], [5.894, 6.374, 15.163], [6.256, 2.719, 14.24], [3.066, 8.355, 15.065], [5.745, 0.544, 17.414], [1.547, 7.591, 20.396], [1.024, 0.537, 16.419], [10.235, 5.898, 15.603], [3.527, 5.946, 14.205], [6.849, 6.083, 11.34], [3.042, 4.614, 12.014], [2.49, 2.599, 15.994], [6.636, 2.115, 9.207], [0.232, 9.425, 15.049], [1.086, 7.043, 14.027], [9.3, 7.575, 20.117], [7.073, 2.551, 18.139]]}, "structure_after_r2SCAN": {"cell_angstrom": [10.5, 10.5, 29.0], "elements": "O O O O O O O O Si O Si O O O Si O Si O O Si O Si O O Si Si Si O O O Si O O O Si O Si O O O Si O O O O O O O O Si Si Si Si O Si O O O O Si O O Si O Si O Si O O O Si Si Hf O O Hf Hf O O O O Hf O O O O O Hf O Hf O O O O Hf O O Hf O Hf O Hf O O O O O O Hf O O O O Hf Hf Hf O Hf O O Hf O O O Hf O Hf O O O Hf Hf O O Hf O Hf O O O Hf O Hf O Sr Pb O Sr O O Pb O Pb O Sr Sr Pb O O O", "tags": "0010101011011011001010000001111001010101011010001010001011110011101010112121222212122121111211212112121222112222121121221121221221221121111212111111111111111111", "positions_angstrom": [[5.346, 7.885, 5.334], [6.791, 5.822, 5.735], [6.897, 8.181, 9.016], [0.037, 2.566, 6.55], [5.853, 4.474, 12.479], [3.437, 4.273, 7.969], [8.666, 5.262, 12.262], [1.665, 0.792, 5.582], [3.011, 6.951, 13.674], [7.762, 9.28, 11.103], [1.586, 2.216, 6.344], [7.123, 4.702, 9.548], [0.621, 8.91, 11.064], [2.336, 8.826, 7.08], [8.271, 8.778, 9.651], [1.888, 3.577, 9.864], [7.77, 0.373, 6.183], [4.191, 5.452, 5.71], [7.138, 1.391, 11.405], [1.474, 7.513, 7.557], [7.647, 10.272, 13.445], [8.383, 5.905, 6.004], [7.542, 0.557, 7.778], [5.347, 9.317, 7.53], [9.937, 8.491, 5.794], [5.214, 8.133, 8.645], [2.143, 9.734, 5.719], [0.45, 3.857, 12.037], [3.194, 7.722, 12.237], [4.467, 8.251, 10.048], [-0.006, 10.311, 10.508], [5.153, 6.782, 7.73], [8.458, 3.424, 7.869], [2.352, 2.034, 11.953], [2.932, 2.97, 8.784], [3.458, 10.246, 11.304], [5.375, 6.476, 6.132], [5.395, 9.117, 12.581], [8.534, 5.994, 7.629], [0.502, 6.306, 11.372], [9.028, 3.075, 6.371], [5.475, 0.366, 14.758], [9.728, 4.717, 9.806], [8.937, 9.77, 5.884], [9.269, 7.474, 9.847], [9.098, 7.178, 5.257], [3.725, 9.862, 5.278], [1.899, 6.135, 6.777], [9.451, 9.924, 9.302], [8.52, 4.809, 8.74], [4.171, 8.827, 11.582], [2.922, 4.879, 6.538], [5.168, 9.394, 5.902], [10.449, 7.977, 7.248], [6.192, 9.618, 13.976], [0.84, 8.941, 5.015], [4.28, 3.133, 13.984], [1.303, 0.661, 10.029], [9.646, 0.499, 11.714], [1.933, 3.548, 11.499], [6.382, 10.398, 5.469], [2.355, 1.893, 7.73], [0.35, 7.496, 10.326], [3.79, 1.9, 9.732], [8.022, 0.179, 11.909], [8.192, 1.866, 5.674], [2.728, 1.03, 10.74], [2.261, 3.598, 5.746], [1.472, 7.293, 9.15], [8.988, 4.465, 5.52], [9.993, 5.03, 11.412], [4.346, 4.425, 13.058], [4.807, 1.88, 23.291], [2.795, 5.994, 17.911], [3.518, 3.633, 23.661], [8.976, 5.315, 19.565], [2.141, 3.632, 22.191], [1.019, 8.882, 21.894], [8.799, 5.375, 21.7], [8.793, 8.877, 21.7], [10.487, 9.132, 18.508], [4.803, 8.88, 23.291], [2.355, -0.016, 20.018], [6.272, 5.381, 21.893], [5.958, 7.13, 23.712], [6.602, 3.829, 15.811], [3.545, 8.88, 21.708], [3.629, 7.478, 16.755], [5.046, 2.094, 17.587], [1.364, 0.075, 18.164], [6.493, 8.383, 14.928], [8.763, 7.129, 23.652], [8.028, 0.12, 19.997], [10.593, 5.34, 18.143], [2.14, 7.133, 22.192], [4.942, 0.238, 19.562], [3.512, 0.13, 23.662], [3.907, 9.049, 19.637], [1.12, 7.341, 16.445], [4.809, 5.38, 23.289], [5.249, 6.283, 16.823], [7.392, 3.632, 22.186], [4.912, 7.106, 19.72], [11.204, 7.133, 23.716], [5.959, 3.631, 23.713], [3.515, 7.133, 23.664], [7.547, 7.114, 20.069], [10.484, 1.549, 18.458], [10.052, 8.88, 23.283], [3.549, 5.384, 21.707], [1.021, 1.882, 21.895], [6.268, 8.882, 21.896], [4.964, 3.974, 19.248], [10.054, 1.881, 23.284], [6.402, 7.148, 18.293], [8.785, 1.992, 19.557], [5.955, 0.131, 23.715], [4.043, 2.041, 19.387], [8.762, 0.133, 23.648], [11.202, 0.131, 23.712], [1.018, 7.191, 18.512], [4.977, 8.672, 17.743], [8.765, 3.634, 23.661], [7.581, 5.434, 18.025], [7.385, 0.132, 22.183], [8.796, 1.889, 21.7], [8.821, 8.762, 19.584], [1.024, 5.383, 21.9], [11.206, 3.63, 23.714], [10.073, 3.604, 19.808], [2.138, 0.132, 22.19], [10.053, 5.379, 23.286], [2.421, 3.748, 19.923], [7.726, 8.578, 17.925], [7.388, 7.132, 22.182], [1.398, 3.652, 16.416], [1.043, 3.396, 18.373], [7.574, 3.626, 20.014], [2.563, 8.737, 18.101], [3.547, 1.878, 21.709], [3.694, 5.478, 19.648], [6.269, 1.882, 21.895], [6.489, 3.575, 17.724], [2.516, 1.854, 18.134], [6.655, 6.012, 14.809], [6.551, 2.426, 13.92], [3.272, 8.085, 14.846], [6.424, 0.052, 17.168], [2.302, 7.101, 20.129], [1.644, 0.035, 16.204], [10.767, 5.325, 15.499], [4.238, 5.87, 13.877], [6.844, 6.069, 11.239], [3.138, 4.516, 11.965], [3.226, 1.934, 15.735], [6.654, 2.109, 9.244], [0.886, 8.934, 14.901], [1.612, 6.269, 13.916], [10.012, 7.071, 19.864], [7.793, 2.097, 17.831]]}, "run_times": ["melt and quench of 2 cells with the learned potential PET-MAD, 64 runs (160 atoms): 3,573 to 6,079 s each on 4 vCPUs (AMD EPYC, Intel Xeon).", "r²SCAN relaxation, 128 runs (160 atoms): 104 to 586 s each on 16 vCPUs (AMD EPYC, Intel Xeon).", "HSE06 single point, 4 runs (160 atoms): 405 to 635 s each on 16 vCPUs (AMD EPYC)."]}